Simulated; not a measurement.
{"formula": "NiGa2O4", "space_group": "Cm", "property": "band gap", "method": {"name": "HSE06, without phonons or spin–orbit coupling", "program": "dft", "known_error": "In our tests on 44 magnetic insulators of 3d metals, HSE06 missed the measured gap, mostly an edge of absorption, by 0.7 eV on average, and was usually too wide."}, "notes": ["Whether the gap is direct is judged in the zone of the magnetic cell, which is twice as large as the crystal's primitive cell and folds its bands.", "Excitations within a partly filled d shell can absorb light far below this gap.", "The remaining notes are on the crystal's structure and ground state.", "r²SCAN+U can choose the wrong magnetic order, or give one to a crystal that really has none."], "caution": "The crystal's structure or ground state is in some doubt; see the notes after the results.", "structure": {"cell": {"a": 10.109, "b": 5.899, "c": 19.317, "beta": 99.97}, "sites": [["Ni", "2a", 0, 0, 0], ["Ni", "2a", 0.0351, 0, 0.594], ["Ni", "2a", 0.1235, 0, 0.8752], ["Ni", "2a", 0.2469, 0, 0.7504], ["Ni", "2a", 0.5042, 0, 0.4985], ["Ni", "2a", 0.6295, 0, 0.374], ["Ni", "2a", 0.7531, 0, 0.2491], ["Ni", "2a", 0.8766, 0, 0.1246], ["Ga", "2a", 0.2264, 0, 0.1579], ["Ga", "2a", 0.2796, 0, 0.34], ["Ga", "2a", 0.3777, 0, 0.6216], ["Ga", "2a", 0.4732, 0, 0.9081], ["Ga", "2a", 0.5265, 0, 0.0917], ["Ga", "2a", 0.7248, 0, 0.6546], ["Ga", "2a", 0.7737, 0, 0.8436], ["Ga", "2a", 0.98, 0, 0.4077], ["Ga", "4b", 0.0031, 0.2499, 0.2494], ["Ga", "4b", 0.2499, 0.2499, 0.0002], ["Ga", "4b", 0.2561, 0.2492, 0.4979], ["Ga", "4b", 0.4987, 0.2523, 0.7511], ["O", "2a", 0.0543, 0, 0.6977], ["O", "2a", 0.0605, 0, 0.1902], ["O", "2a", 0.1913, 0, 0.0583], ["O", "2a", 0.2054, 0, 0.5564], ["O", "2a", 0.3076, 0, 0.9407], ["O", "2a", 0.3145, 0, 0.438], ["O", "2a", 0.4396, 0, 0.8079], ["O", "2a", 0.4456, 0, 0.3075], ["O", "2a", 0.5556, 0, 0.6885], ["O", "2a", 0.5617, 0, 0.1905], ["O", "2a", 0.692, 0, 0.0587], ["O", "2a", 0.6945, 0, 0.5568], ["O", "2a", 0.8086, 0, 0.9423], ["O", "2a", 0.8144, 0, 0.4405], ["O", "2a", 0.9368, 0, 0.8099], ["O", "2a", 0.9445, 0, 0.3079], ["O", "4b", 0.0716, 0.2435, 0.9405], ["O", "4b", 0.0775, 0.2571, 0.4397], ["O", "4b", 0.1769, 0.2446, 0.81], ["O", "4b", 0.1812, 0.257, 0.3079], ["O", "4b", 0.3203, 0.2348, 0.6875], ["O", "4b", 0.3248, 0.2566, 0.19], ["O", "4b", 0.4286, 0.2321, 0.5604], ["O", "4b", 0.4282, 0.2563, 0.0588]], "relaxed_in": "r²SCAN+U (U = 2.4 eV on Ni)", "starting_structure": "a calculated one from the Alexandria database"}, "values": {"band_gap_eV": 3.06, "gap_type": "indirect", "least_direct_gap_eV": 3.1, "sizes_of_the_largest_moments_within_atomic_spheres_μB": {"Ni": 1.7}}, "measured": ["Measured on NiGa2O4 (alloy, Fd-3m): band gap 3.8 eV (film, spectroscopic ellipsometry)."], "ground_state": {"method": "r²SCAN+U", "program": "dft", "energy_above_hull_meV_per_atom": 19, "band_gap_eV": 2.05, "magnetic_order": "antiferromagnetic"}, "notes_on_the_results": {"notes": ["The remaining notes are on the crystal's structure and ground state.", "The crystal lies 19 meV per atom above another structure of this formula, one from OQMD in space group P4_122."]}, "run_times": {"this_property": ["HSE06 single point (112 atoms, 6 k-points, spin-polarised): 5.0 min on 32 vCPUs (Intel Xeon)."]}}